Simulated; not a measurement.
{"formula": "Mn2FeN2", "space_group": "I4/mmm", "property": "magnetic ground state among collinear orders", "method": {"name": "r²SCAN", "program": "dft", "known_error": "On metals of V to Ni other than oxides and halides in our tests, it told rightly whether a magnet has a net moment or is an antiferromagnet in 82 of 96, made strong magnets' net moments 14% too large on average, and gave moments to 13 of 22 that have no magnetic order. Its competing phases and elements may have used any of our builds. Put on one zero, their energies agreed within 0.13 meV per atom in nine of ten, but about one magnetic run in fifty ended in another state."}, "notes": ["The moments are spins alone, and a site's is that within a sphere whose radius is about 0.4 of its atom's shortest bond.", "Plain r²SCAN's moments in the antiferromagnetic metals that we tested were about right where the measured ones are large, but 1 to 2 μB too high where those are about 2 μB or less. Plain r²SCAN also gives moments, small or large, to many metals that have no magnetic order.", "r²SCAN's large moments on Mn made several metals' volumes over 5% too large in our tests.", "r²SCAN puts the magnetic metals Cr, Fe and Co too low in energy beside many of their compounds, so this crystal's energy above the hull may be too high."], "caution": "Some of these results are doubtful; see the notes after them.", "structure": {"cell": {"a": 2.942, "c": 11.865}, "sites": [["Mn", "4e", 0, 0, 0.3352], ["Fe", "2a", 0, 0, 0], ["N", "4e", 0, 0, 0.1586]], "relaxed_in": "r²SCAN", "starting_structure": "a calculated one from the Materials Project"}, "values": {"magnetic_order": "antiferromagnetic", "kind_of_order_is_decided_in_this_method": true, "net_moment_μB_per_formula_unit": 0.0, "site_moments_μB": {"Mn": [3.37, -3.37], "Fe": [2.54, -2.54], "N": [0.04, -0.04]}, "list_of_orders": [{"order": "the ground state's order (spins opposed in all of the Fe–Mn pairs at 2.82 Å, none of the Mn–Mn pairs at 4.05 Å, none of the Fe–Mn pairs at 4.16 Å, none of the Fe–Fe pairs at 6.40 Å and all at 6.44 Å)", "energy_meV_per_magnetic_atom": -161}, {"order": "spins opposed in half of the Fe–Mn pairs at 2.82 Å, none of the Mn–Mn pairs at 4.05 Å, half of the Fe–Mn pairs at 4.16 Å, none of the Fe–Fe pairs at 6.40 Å and none at 6.44 Å", "energy_meV_per_magnetic_atom": -108}, {"order": "spins opposed in 3/4 of the Fe–Mn pairs at 2.82 Å, none of the Mn–Mn pairs at 4.05 Å, 1/4 of the Fe–Mn pairs at 4.16 Å, none of the Fe–Fe pairs at 6.40 Å and all at 6.44 Å", "energy_meV_per_magnetic_atom": -100}, {"order": "Fe opposed to Mn (spins opposed in all of the Fe–Mn pairs at 2.82 Å, none of the Mn–Mn pairs at 4.05 Å, all of the Fe–Mn pairs at 4.16 Å, none of the Fe–Fe pairs at 6.40 Å and none at 6.44 Å)", "energy_meV_per_magnetic_atom": -86}, {"order": "parallel spins", "energy_meV_per_magnetic_atom": 0}, {"order": "spins opposed in half of the Fe–Mn pairs at 2.82 Å, all of the Mn–Mn pairs at 4.05 Å, all of the Fe–Mn pairs at 4.16 Å, half of the Fe–Fe pairs at 6.40 Å and half at 6.44 Å", "energy_meV_per_magnetic_atom": 53}]}, "ground_state": {"method": "r²SCAN", "program": "dft", "energy_above_hull_meV_per_atom": 8}, "notes_on_the_results": {"notes": ["By their coarse meshes of k-points, the list's energies can be several meV off.", "The crystal's relaxation began in space group Pmmn with 10 atoms in the primitive cell, and ended within 0.03 Å of the higher symmetry of space group I4/mmm.", "Learned potentials relaxed some other structures of this formula and put them higher, and DFT didn't calculate them, so one may still be lower.", "Spins are opposed in all of the Fe–Mn pairs at 2.86 Å and in all of the Mn–Mn pairs at 2.90 Å. The spins form alternating (001) layers, 2.0 Å apart. The pairs that N bridges at over 140° are Fe–N–Mn at 3.98 Å (180°), all parallel; and Mn–N–Mn at 4.16 Å (176°), all parallel.", "This is the lowest state found from 22 collinear starts. The list's distances and energies, per Mn or Fe atom, are from rougher runs with fewer k-points, on the structure relaxed from parallel spins. With the two compared states relaxed and with the full k-points, this state lies 211 meV per Mn or Fe atom below parallel spins. The list leaves out further states, from −94 up."]}}